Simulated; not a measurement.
{"formula": "TiCuAu", "space_group": "I4mm", "property": "optical response and colour of a metal", "method": {"name": "r²SCAN", "program": "dft", "known_error": "In our tests on 21 metals, its reflectance near 633 nm missed the measured one by 4 percentage points in the median, but by 19 to 28 in copper, TiN and AuAl₂, and in an earlier test by 38 in VN."}, "notes": ["The spectrum is that of independent particles, without local fields or spin–orbit coupling. The free electrons' damping isn't calculated, but taken as 0.1 eV. The transitions between bands are smeared by 0.1 eV, and their lifetimes, which would smooth peaks and dips, are left out.", "A reflectance is a flat surface's at normal incidence, and the colour is that of its mirror reflection in daylight. They and ε are means over polarisations. The film is free-standing and has that mean ε, and the sunlight is AM1.5G. The sphere is far smaller than the wavelength, and a value for a range is a mean over photon energy. The dip is the lowest clear local minimum from 390 to 750 nm, and its place is only rough.", "r²SCAN puts the filled d bands of Cu and Au too high, so any transitions from them begin too low, in a true metal by some tenths of an eV. These are the figures of the magnetic order that is given, and can change much with that order. The plasma energy and colour can be far off if the moments are false.", "The lowest plasmon is taken as the first energy at which ε₁ rises through zero with an ε₂ under 2, or under 5 if that zero is sharp. The strongest peak of energy loss can lie far higher. Over 8 eV ε₁ often grazes zero, so the plasmon can be many eV wide, and another zero could have counted. Its energy hasn't been tested against measurement.", "The remaining notes are on the crystal's structure and ground state.", "r²SCAN can give a metal moments that are too large, or that the real one lacks, and can choose the wrong order."], "values": {"unscreened_plasma_energy_of_free_electrons_eV": 2.55, "least_unscreened_plasma_energy_over_polarisations_eV": 1.67, "polarisation_of_plasmon_and_onset": "across c", "lowest_plasmon_eV": 11.9, "interband_onset_eV": null, "reflectance_percent": {"450 nm": 43, "550 nm": 48, "633 nm": 50, "650 nm": 51}, "permittivity_at_633_nm": {"ε1": 4.0, "ε2": 20}, "dip_in_reflectance": {"wavelength_nm": 410, "reflectance_percent": 40}, "interband_ε2": {"0.5 eV": 15, "0.75 eV": 26, "1 eV": 38, "1.25 eV": 27, "1.5 eV": 29, "2 eV": 19, "3 eV": 12, "5 eV": 8.9}, "colour_CIELAB": {"L*": 75, "a*": -1, "b*": 6, "C*": 6}, "sunlight_absorbed_by_an_opaque_piece_percent": 48, "daylight_through_a_10_nm_film_percent": 26, "width_of_hyperbolic_range_eV": 0.02, "absorption_of_a_small_sphere_in_water_um2_per_um3": {"400 to 700 nm": 13, "700 to 1350 nm": 4.2}, "mean_interband_ε2_from_800_to_2500_nm": 28}, "structure": {"cell": {"a": 3.29, "c": 8.341}, "sites": [["Ti", "2a", 0, 0, 0], ["Cu", "2a", 0, 0, 0.3389], ["Au", "2a", 0, 0, 0.6751]], "relaxed_in": "r²SCAN", "starting_structure": "a calculated one from the Alexandria database"}, "ground_state": {"method": "r²SCAN", "program": "dft", "energy_above_hull_meV_per_atom": 0, "magnetic_order": "antiferromagnetic"}, "notes_on_the_results": {"notes": ["The free electrons' plasma energy is 2.55 eV (2.9 across c and 1.7 along c). The plasmon is given for light polarised across c, where the crystal conducts best. That polarisation's ε₁ first rises through zero at 0.47 eV, but with an ε₂ of 19 that is too damped to count as a plasmon. The lowest zero that is sharp, or has little loss, is the plasmon at 11.90 eV.", "Up to 8 eV, the mean ε₂ of the transitions between bands has local peaks of 39 at 1.0 eV, 20 at 4.4 eV and 8.9 at 7.1 eV. For light polarised across c, the ε₂ of the transitions between bands is already over 1 at 0.3 eV, the lowest energy that is looked at, so no onset is given. A clear window, in which it stays under 1 just above the plasmon, is looked for only where the plasmon lies under 5 eV.", "At 633 nm, by axis, ε is 6.6 + 17i across c and −1.1 + 25i along c. Depending on the polarisation, it reflects 47% across c and 58% along c, a contrast of 11 points.", "Between 0.5 and 5 eV, a small sphere of it in water absorbs with its most prominent peak at 2.82 eV, where its cross-section for each volume is 18 μm² per μm³ and ε is 0.47 + 9.5i for the polarisation that absorbs most. By 5 eV that cross-section has risen further, to 59. The sphere's plasmon needs ε₁ near −3.5 and a small ε₂.", "From 6.03 eV to 7.12 eV, ε₁ is negative for one polarisation and positive for another, and that is the widest of several such stretches. But to count as hyperbolic it has to be larger in size than ε₂ in both, and no such range is 0.05 eV wide. Within that stretch it comes nearest at 6.21 eV, where ε is −1.4 + 5.7i across c and 1.2 + 4.8i along c."]}, "run_times": {"this_property": ["r²SCAN single point with independent-particle optics (6 atoms, 2,304 k-points, 90 bands, k·p interpolation between the k-points, spin-polarised): 78 s on 16 vCPUs (AMD EPYC)."]}}